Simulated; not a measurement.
{"formula": "SbF4", "space_group": "P2_1/c", "property": "Mössbauer parameters", "of": {"nucleus": "121Sb"}, "method": {"name": "r²SCAN+rVV10", "program": "dft", "known_error": "In our tests its isomer shifts missed 16 measured ones by 0.5 mm/s on average, and its quadrupole couplings missed 83 measured ones of various elements, three of them Sb's, by 10% in the median."}, "notes": ["The parameters are for atoms at rest. Velocities are for the γ ray of 37.13 keV. The coupling is eQVzz, for the ground level's tabulated quadrupole moment Q of −543 mb (Stone, IAEA, INDC(NDS)-0833, 2021). A site's number counts its element's sites in the structure's order.", "The isomer shift is against InSb, from the density at the nucleus by a straight line that is fitted to the measured shifts of 16 sites. In our tests that line put InSb itself at +0.47 mm/s, and not at zero. How well it ranks similar crystals hasn't been tested.", "Spin–orbit coupling is left out, which can move the gradients at and beside Sb. In our tests it moved some heavy elements' by next to nothing, and Bi's in Bi₂Se₃ by over half.", "Where the asymmetry is near 1, the signs and Vzz's axis say little.", "The remaining notes are on the crystal's structure and ground state.", "The gap of a halide in r²SCAN+rVV10 is typically 25 to 35% too narrow, by our tests."], "values": {"sites": {"Sb1": {"isomer_shift_mm_per_s": -9.62, "quadrupole_coupling_mm_per_s": 20.32, "Vzz_1e21_V_per_m2": -46.3, "asymmetry": 0.21, "Vzz_axis": "towards a neighbouring F"}, "Sb2": {"isomer_shift_mm_per_s": 9.82, "quadrupole_coupling_mm_per_s": 3.15, "Vzz_1e21_V_per_m2": -7.18, "asymmetry": 0.83, "Vzz_axis": "towards a neighbouring F"}, "Sb3": {"isomer_shift_mm_per_s": 9.84, "quadrupole_coupling_mm_per_s": 2.4, "Vzz_1e21_V_per_m2": -5.48, "asymmetry": 0.44, "Vzz_axis": "towards a neighbouring F"}, "Sb4": {"isomer_shift_mm_per_s": -7.92, "quadrupole_coupling_mm_per_s": 16.64, "Vzz_1e21_V_per_m2": -38.0, "asymmetry": 0.26, "Vzz_axis": "at 31° to its shortest bond (to F)"}}, "mean_isomer_shift_mm_per_s": 0.53}, "structure": {"cell": {"a": 9.214, "b": 11.864, "c": 11.575, "beta": 107.39}, "sites": [["Sb", "4e", 0.1013, 0.1522, 0.3493], ["Sb", "4e", 0.2558, 0.0737, 0.0575], ["Sb", "4e", 0.2773, 0.6628, 0.9589], ["Sb", "4e", 0.304, 0.0956, 0.7087], ["F", "4e", 0.1075, 0.1744, 0.9558], ["F", "4e", 0.1297, 0.6922, 0.0376], ["F", "4e", 0.142, 0.5515, 0.4878], ["F", "4e", 0.1437, 0.0789, 0.174], ["F", "4e", 0.1477, 0.2015, 0.742], ["F", "4e", 0.1469, 0.5391, 0.8735], ["F", "4e", 0.1526, 0.1101, 0.5417], ["F", "4e", 0.1748, 0.7546, 0.8272], ["F", "4e", 0.173, 0.5219, 0.2307], ["F", "4e", 0.3167, 0.158, 0.3991], ["F", "4e", 0.3585, 0.0757, 0.9376], ["F", "4e", 0.3654, 0.5564, 0.0863], ["F", "4e", 0.3599, 0.2058, 0.1292], ["F", "4e", 0.4006, 0.7208, 0.5431], ["F", "4e", 0.4095, 0.5108, 0.6644], ["F", "4e", 0.4192, 0.6188, 0.8807]], "relaxed_in": "r²SCAN+rVV10", "starting_structure": "a measured one from the Crystallography Open Database"}, "ground_state": {"method": "r²SCAN+rVV10", "program": "dft", "energy_above_hull_meV_per_atom": 0, "magnetic_order": "none"}, "notes_on_the_results": {"notes": ["By Löwdin's projections, Sb1's valence shell holds 1.84 s and 1.35 p electrons, of which the p orbital along the axis of Vzz holds 0.56 electrons, and the two across it 0.39 each on average; Sb2's valence shell holds 0.88 s and 1.45 p electrons, of which the p orbital along the axis of Vzz holds 0.48 electrons, and the two across it 0.49 each on average; Sb4's valence shell holds 1.81 s and 1.39 p electrons, of which the p orbital along the axis of Vzz holds 0.59 electrons, and the two across it 0.40 each on average. These counts move charge from anions to cations, so they compare only between sites with like neighbours, and to about 0.03 electron. In our tests an imbalance of under 0.2 electron followed the gradient poorly. In a few test crystals an s electron was worth about −19 mm/s of shift, and a p electron +1."]}, "run_times": {"this_property": ["r²SCAN+rVV10 single point with electric field gradients (80 atoms, 36 k-points): 56 s on 16 vCPUs (AMD EPYC).", "r²SCAN+rVV10 single point (80 atoms, 36 k-points): 99 s on 16 vCPUs (AMD EPYC).", "Together these used 41 vCPU-minutes."]}}